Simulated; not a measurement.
{"formula": "YCoSiN", "space_group": "P4/nmm", "property": "electric field gradients and quadrupole couplings", "method": {"name": "r²SCAN", "program": "dft", "known_error": "In our tests on 74 crystals, 83 quadrupole couplings of various elements lay typically 10% from the measured ones, and within 25% four times in five, though small ones can be far off."}, "notes": ["The gradients are for atoms at rest. Vzz is the tensor's principal value of largest size. A coupling is the size of eQVzz/h, for the isotope's tabulated quadrupole moment Q (Stone, IAEA, INDC(NDS)-0833, 2021)."], "caution": "Some of these results are doubtful; see the notes after them.", "values": {"sites": {"Y": {"Vzz_1e21_V_per_m2": -7.89, "asymmetry": 0.0}, "Co": {"Vzz_1e21_V_per_m2": 0.83, "asymmetry": 0.0, "Vzz_axis": "along c", "isotope": "59Co", "quadrupole_coupling_size_MHz": 8.41, "highest_NQR_line_MHz": 1.8}, "Si": {"Vzz_1e21_V_per_m2": -0.85, "asymmetry": 0.0}, "N": {"Vzz_1e21_V_per_m2": -1.54, "asymmetry": 0.0, "isotope": "14N", "quadrupole_coupling_size_MHz": 0.763, "highest_NQR_line_MHz": 0.572}}}, "structure": {"origin_choice": 2, "cell": {"a": 3.668, "c": 8.014}, "sites": [["Y", "2c", 0.25, 0.25, 0.341], ["Co", "2a", 0.75, 0.25, 0], ["Si", "2c", 0.25, 0.25, 0.8474], ["N", "2c", 0.25, 0.25, 0.6276]], "relaxed_in": "r²SCAN", "starting_structure": "a calculated one from the Alexandria database"}, "ground_state": {"method": "r²SCAN", "program": "dft", "energy_above_hull_meV_per_atom": 44, "magnetic_order": "none"}, "notes_on_the_results": {"notes": ["By Löwdin's projections, Co's d orbitals hold 8.04 electrons, and dxy + dx²−y² − (dxz + dyz)/2 − dz² is −0.07, with z along the axis of Vzz. These counts move charge from anions to cations, so they compare only between sites with like neighbours, and to about 0.03 electron. A positive imbalance makes Vzz more positive, but uneven p orbitals, which aren't counted, often outweigh it.", "At Y, Si and N, a coarser mesh of k-points may change the gradient by up to a quarter, or by 0.04 × 10²¹ V/m² where it is small."]}, "run_times": {"this_property": ["r²SCAN single point with electric field gradients (8 atoms, 3,388 k-points): 7 s on 16 vCPUs (AMD EPYC).", "r²SCAN single point with electric field gradients (8 atoms, 1,690 k-points): 21 s on 4 vCPUs (AMD EPYC).", "r²SCAN single point (8 atoms, 784 k-points): 16 s on 4 vCPUs (AMD EPYC).", "Together these used 4.3 vCPU-minutes."]}}